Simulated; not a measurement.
{"formula": "BaSr4Ti5O15", "space_group": "P4/mmm", "property": "refractive index and optical absorption", "method": {"name": "r²SCAN by independent particles, moved to HSE06's gap, without excitons, local fields, phonons or spin–orbit coupling", "program": "dft", "known_error": "In our tests on 54 crystals with direct gaps over 1.2 eV, it missed the refractive index measured below the gap by 3% on average, while Abbe numbers were about a quarter too high, and absorption near the edge was often only half the measured."}, "notes": ["The onsets share the error of HSE06's gap. In our tests on 25 oxides of early transition metals to which it gave 2 to 4 eV, HSE06 missed the measured gap, mostly an edge of absorption, by 0.4 eV on average, and was usually too wide.", "The remaining notes are on the crystal's structure and ground state.", "The gap in r²SCAN is typically 20 to 30% too narrow, by our tests."], "values": {"refractive_index_at_long_wavelengths": 2.24, "electronic_permittivity": 5.03, "refractive_index_at_589_nm": 2.33, "birefringence_at_long_wavelengths": 0.001, "birefringence_at_589_nm": 0.002, "abbe_number": 18, "onset_of_direct_absorption_at_1_per_μm_eV": 3.65, "onset_above_band_gap_eV": 0.36, "onset_of_direct_absorption_at_10_per_μm_eV": 4.02, "direct_absorption_at_589_nm_per_μm": 0, "efficiency_of_an_ideal_solar_cell_0.5_μm_thick_by_direct_absorption_percent": 0.6}, "structure": {"cell": {"a": 3.925, "c": 19.623}, "sites": [["Ba", "1a", 0, 0, 0], ["Sr", "2g", 0, 0, 0.2023], ["Sr", "2g", 0, 0, 0.4007], ["Ti", "1d", 0.5, 0.5, 0.5], ["Ti", "2h", 0.5, 0.5, 0.1033], ["Ti", "2h", 0.5, 0.5, 0.3015], ["O", "1c", 0.5, 0.5, 0], ["O", "2e", 0, 0.5, 0.5], ["O", "2h", 0.5, 0.5, 0.2022], ["O", "2h", 0.5, 0.5, 0.4007], ["O", "4i", 0, 0.5, 0.1046], ["O", "4i", 0, 0.5, 0.3015]], "relaxed_in": "r²SCAN", "starting_structure": "a calculated one from the Materials Project"}, "ground_state": {"method": "r²SCAN", "program": "dft", "energy_above_hull_meV_per_atom": 3, "magnetic_order": "none"}, "notes_on_the_results": {"notes": ["Every transition is moved up by 1.09 eV, which makes the least direct gap 3.61 eV, as in HSE06. The band gap in HSE06 is 3.29 eV, and without phonons nothing is absorbed between the two.", "The transition across r²SCAN's least direct gap, at X, is forbidden or nearly so: its Kane energy 2|p|²/m is under 0.01 eV. The first transition at that point whose mean Kane energy is 1 eV or more lies 0.61 eV higher.", "Up to 11 eV, the mean ε₂, smoothed, has peaks of 8.6 at 5.8 eV and 4.4 at 9.0 eV."]}, "run_times": {"this_property": ["HSE06 single point with band energies (25 atoms, 36 k-points, bands at 3 k-points): 31 s on 16 vCPUs (AMD EPYC).", "r²SCAN single point with independent-particle optics, 2 runs (25 atoms, 50 k-points): 27 s (1 k-point for the optics, 88 empty bands) and 5.3 min (119 empty bands) on 4 vCPUs (AMD EPYC).", "Together these used 31 vCPU-minutes."]}}